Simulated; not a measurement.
{"material": "amorphous SiO₂/largely crystalline HfO₂ with an oxide layer of 75% Eu and 25% U", "family": "dipole layers between amorphous silica and largely crystalline hafnia", "design": {"dopant": "Eu", "codopant": "U", "share": 25}, "added_cations_1e14_per_cm2": {"Eu": 5.44, "U": 1.81}, "method": "Learned potentials made this structure. NEP89 quenched the two films, and PET-MAD relaxed them, and then, with every mass set to 25 u, melted the middle of the stack at 5000 K, held it at 3200 K for 4.5 ps, cooled it to 1400 K in 9 ps and then to 100 K, and relaxed it. r²SCAN in VASP at 420 eV (PAW, Γ point, dipole correction) then relaxed it for up to 12 steps, towards 0.12 eV/Å. Atoms tagged 0 stayed where the potentials put them, and those tagged 2 moved as one body. A threshold shift is the vacuum step of a blank, which is the same stack with a layer of HfO₂, less this stack's. The learned potential is poor for open 4f shells, so it melted Y in place of Eu, and only the DFT relaxation tells the two apart. There Eu is trivalent, with its 4f electrons held in the core, so their levels are left out of the gap. Our DFT code has no PAW file of Eu, Gd or Yb with 4f in the core, so VASP calculated these cells. The undoped ones are our DFT code's.", "check_against_measurements": "This method missed its check: for six elements, differences between mean shifts were 0.32 V off, where 0.25 was allowed and predicting no change gives 0.44. That supports a large change's direction, and not its size. The other quantities are unchecked. No measured shift was compared for Eu. No measured shift was compared for U.", "limits": "There is no silicon channel, gate metal or fixed charge, and the layer was put at the interface by hand. The potentials have no explicit long-range electrostatics. PET-MAD's energies favour large dipoles more than r²SCAN's do, so it probably exaggerates differences between layers. The slab's free faces can set its gap. The melt's height is fixed by an assumed volume for each oxide, which the added thickness mostly repeats.", "note": "This is one small glass. Its step scatters from glass to glass by 0.6 to 1.2 V, depending on the layer, so only the mean of many is a prediction. A state's shares are of its weight inside VASP's PAW spheres, and another division would give other shares.", "zero_of_the_shifts": "The blank only adds HfO₂ to HfO₂, which should shift nothing, yet its vacuum step lies 0.26 ± 0.05 V from that of the stack with no layer, for an unknown cause. So the zero of these shifts is unsure by about that much, and those from the blank were mostly more negative than the measured ones.", "threshold_shift_of_all_cells_V": {"mean": -0.337, "standard_error": 0.071, "cells": 123, "mean_from_the_stack_with_no_layer": -0.099}, "r2SCAN": {"vacuum_step_hafnia_less_silica_eV": -1.562, "slab_gap_eV": 1.733, "highest_filled_state_shares": {"Si": 0.0, "O": 0.83, "Hf": 0.05, "Eu": 0.11, "U": 0.0}, "lowest_empty_state_shares": {"Si": 0.0, "O": 0.05, "Hf": 0.01, "Eu": 0.01, "U": 0.92}, "threshold_shift_V": -0.839, "largest_force_left_eV_per_angstrom": 0.35, "dopants": {"Eu": {"effective_coordination_number": 5.78, "oxygen_bond_angstrom": 2.32, "share_of_its_oxygens_on_Si": 0.4, "share_of_its_oxygens_on_Hf": 0.6}, "U": {"effective_coordination_number": 5.41, "oxygen_bond_angstrom": 2.062, "share_of_its_oxygens_on_Si": 0.17, "share_of_its_oxygens_on_Hf": 0.58}}, "Si_O_Si_bridges": 41, "oxygens_on_one_Si": 14, "O_O_bonds": 0}, "structure_from_the_learned_potentials": {"cell_angstrom": [10.5, 10.5, 30.0], "elements": "Si O O O O O Si Si Si O O Si O O O O Si O Si O O Si Si O O O Si O O Si O O Si Si O Si O Si O O Si Si Si O O O O O Si O O O O O O O O O Si O O O Si O Si O Si O O O Si O Hf Hf Hf O O O O O O O O O O O O Hf Hf Hf O O Hf Hf Hf O Hf Hf O Hf Hf O O O O O Hf O O O Hf Hf O Hf O O O Hf O Hf O O O O O O O O Hf O O O O O O Hf Hf Hf O Hf O O O O Eu O O Eu O O O O O Eu O O Eu O O U U O Eu O O O Eu", "tags": "11100010111010010101100000010100011110001100100101010010101101101001010122221122211221111112112221212121112211112111221221111222221221212221112211111111111111111111111", "positions_angstrom": [[8.8, 3.942, 11.018], [9.021, 5.26, 10.068], [4.63, 9.775, 10.154], [1.648, 9.165, 5.827], [3.771, 7.743, 5.449], [7.476, 1.032, 6.09], [1.836, 1.377, 13.885], [8.667, 5.42, 8.503], [4.697, 4.956, 15.117], [0.937, 10.425, 17.557], [7.38, 3.35, 10.421], [5.131, 8.196, 6.236], [8.158, 7.233, 11.635], [7.151, 5.95, 8.383], [3.136, 3.356, 7.392], [2.306, 3.472, 11.943], [9.757, 3.975, 6.481], [4.067, 4.528, 13.673], [4.71, 3.02, 7.364], [4.854, 3.115, 11.51], [1.89, 4.328, 9.539], [0.182, 9.459, 6.443], [2.316, 7.725, 6.145], [6.136, 0.165, 8.112], [9.752, 8.157, 6.106], [8.655, 4.036, 7.669], [6.038, 0.501, 6.553], [10.085, 9.282, 12.52], [9.465, 2.635, 5.676], [1.208, 4.218, 11.016], [4.958, 1.707, 6.426], [1.26, 6.576, 5.726], [10.224, 6.617, 6.291], [1.136, 9.699, 16.051], [3.405, 1.911, 13.572], [5.902, 2.661, 10.348], [5.979, 5.922, 14.99], [5.891, 5.716, 7.394], [1.317, 1.88, 8.694], [0.708, 3.971, 7.198], [6.078, 10.273, 9.655], [3.727, 3.303, 12.668], [0.189, 0.71, 8.853], [9.818, 6.382, 7.862], [7.011, 9.443, 12.622], [0.458, 9.828, 8.019], [9.933, 0.17, 5.727], [6.243, 1.092, 10.624], [9.016, 1.282, 6.444], [1.926, 0.211, 15.008], [6.062, 6.858, 6.22], [10.366, 0.333, 10.367], [9.345, 1.273, 8.064], [4.539, 5.926, 8.286], [3.368, 7.569, 10.107], [2.402, 7.455, 7.756], [10.327, 3.276, 10.865], [9.585, 5.311, 5.553], [10.402, 0.261, 11.979], [1.358, 0.767, 12.464], [4.741, 8.423, 7.807], [5.59, 7.607, 11.354], [7.05, 8.322, 11.432], [5.104, 2.772, 8.909], [4.241, 8.5, 11.135], [5.697, 9.625, 5.73], [1.774, 3.389, 8.263], [0.949, 5.647, 11.619], [5.662, 4.224, 6.795], [8.694, 4.111, 12.612], [3.788, 7.325, 8.562], [7.216, 9.192, 10.027], [4.422, 4.543, 24.111], [7.922, 9.795, 24.129], [6.172, 1.878, 23.014], [7.922, 0.763, 22.737], [0.964, 7.613, 18.706], [9.268, 1.162, 12.767], [6.173, 8.501, 24.498], [4.423, 3.29, 22.526], [7.925, 8.545, 22.544], [9.686, 2.148, 20.867], [6.293, 10.414, 15.064], [6.17, 5.69, 24.544], [6.168, 0.444, 24.55], [10.216, 9.314, 15.484], [7.855, 2.386, 18.92], [2.618, 6.957, 17.549], [4.379, 8.671, 20.347], [6.161, 6.094, 19.275], [2.402, 9.957, 20.054], [4.422, 0.762, 22.729], [7.838, 8.839, 20.212], [10.098, 6.022, 18.783], [4.421, 9.797, 24.126], [0.921, 0.764, 22.73], [0.922, 4.544, 24.116], [8.077, 3.678, 20.402], [4.424, 8.542, 22.543], [6.206, 1.073, 19.234], [7.92, 4.542, 24.115], [4.277, 7.421, 18.676], [2.672, 0.447, 24.547], [7.608, 8.08, 15.638], [7.995, 5.29, 19.036], [1.487, 5.297, 17.895], [2.673, 7.133, 23.023], [9.668, 3.251, 24.49], [10.064, 4.534, 20.116], [7.166, 7.799, 18.593], [4.476, 3.613, 20.482], [0.832, 8.55, 20.464], [9.675, 8.503, 24.5], [6.612, 2.103, 15.548], [4.57, 10.035, 18.65], [2.692, 4.516, 20.274], [7.922, 6.018, 22.731], [9.671, 1.881, 23.018], [2.72, 2.015, 20.943], [9.673, 7.134, 23.024], [2.674, 5.691, 24.544], [6.07, 1.118, 17.226], [9.489, 6.46, 14.183], [9.641, 7.285, 20.632], [4.377, 2.23, 18.996], [2.673, 3.251, 24.482], [0.917, 3.291, 22.532], [9.673, 0.446, 24.551], [2.672, 1.88, 23.013], [7.921, 3.291, 22.529], [6.15, 9.934, 20.595], [9.672, 5.691, 24.544], [0.923, 6.016, 22.73], [2.686, 7.597, 20.948], [0.922, 8.541, 22.542], [9.328, 2.77, 14.014], [0.922, 9.798, 24.125], [6.172, 7.133, 23.023], [6.17, 3.249, 24.483], [1.153, 3.311, 20.49], [6.028, 7.404, 20.859], [5.058, 3.593, 15.951], [4.423, 6.016, 22.726], [2.672, 8.503, 24.496], [5.285, 0.226, 13.13], [6.18, 2.212, 20.915], [2.215, 8.493, 16.39], [9.636, 1.013, 18.856], [6.22, 2.116, 13.676], [6.23, 4.718, 20.783], [7.767, 10.244, 18.639], [8.559, 1.434, 15.339], [9.402, 6.159, 16.95], [3.287, 3.826, 17.458], [0.788, 2.553, 14.336], [4.792, 4.773, 18.666], [8.498, 9.88, 14.29], [2.996, 1.662, 16.955], [9.762, 9.823, 20.232], [8.056, 6.102, 15.432], [2.742, 0.75, 18.566], [3.755, 9.157, 12.492], [6.337, 9.379, 17.016], [1.114, 2.233, 18.783], [8.104, 3.975, 15.322], [3.567, 5.678, 16.118], [10.122, 7.123, 12.224]]}, "structure_after_r2SCAN": {"cell_angstrom": [10.5, 10.5, 30.0], "elements": "Si O O O O O Si Si Si O O Si O O O O Si O Si O O Si Si O O O Si O O Si O O Si Si O Si O Si O O Si Si Si O O O O O Si O O O O O O O O O Si O O O Si O Si O Si O O O Si O Hf Hf Hf O O O O O O O O O O O O Hf Hf Hf O O Hf Hf Hf O Hf Hf O Hf Hf O O O O O Hf O O O Hf Hf O Hf O O O Hf O Hf O O O O O O O O Hf O O O O O O Hf Hf Hf O Hf O O O O Eu O O Eu O O O O O Eu O O Eu O O U U O Eu O O O Eu", "tags": "11100010111010010101100000010100011110001100100101010010101101101001010122221122211221111112112221212121112211112111221221111222221221212221112211111111111111111111111", "positions_angstrom": [[8.789, 4.028, 11.038], [8.998, 5.352, 10.088], [4.736, 9.79, 10.291], [1.648, 9.165, 5.827], [3.771, 7.743, 5.449], [7.476, 1.032, 6.09], [1.823, 1.465, 13.894], [8.667, 5.42, 8.503], [4.696, 4.954, 15.096], [1.085, 10.37, 17.567], [7.368, 3.425, 10.452], [5.131, 8.196, 6.236], [8.09, 7.207, 11.996], [7.151, 5.95, 8.383], [3.136, 3.356, 7.392], [2.312, 3.508, 11.938], [9.757, 3.975, 6.481], [4.153, 4.588, 13.591], [4.71, 3.02, 7.364], [4.835, 2.96, 11.5], [1.904, 4.332, 9.53], [0.182, 9.459, 6.443], [2.316, 7.725, 6.145], [6.136, 0.165, 8.112], [9.752, 8.157, 6.106], [8.655, 4.036, 7.669], [6.038, 0.501, 6.553], [10.07, 9.43, 12.53], [9.465, 2.635, 5.676], [1.226, 4.256, 11.002], [4.958, 1.707, 6.426], [1.26, 6.576, 5.726], [10.224, 6.617, 6.291], [1.15, 9.74, 16.012], [3.388, 2.001, 13.607], [5.937, 2.644, 10.323], [5.982, 5.935, 15.077], [5.891, 5.716, 7.394], [1.317, 1.88, 8.694], [0.708, 3.971, 7.198], [6.164, 10.224, 9.648], [3.736, 3.341, 12.647], [0.189, 0.71, 8.853], [9.818, 6.382, 7.862], [6.953, 9.524, 12.534], [0.458, 9.828, 8.019], [9.933, 0.17, 5.727], [6.386, 1.091, 10.545], [9.016, 1.282, 6.444], [1.906, 0.276, 14.978], [6.062, 6.858, 6.22], [10.354, 0.377, 10.366], [9.345, 1.273, 8.064], [4.539, 5.926, 8.286], [3.375, 7.603, 10.1], [2.402, 7.455, 7.756], [10.315, 3.357, 10.867], [9.585, 5.311, 5.553], [10.404, 0.397, 11.971], [1.368, 0.884, 12.448], [4.741, 8.423, 7.807], [5.573, 7.551, 11.398], [7.024, 8.28, 11.493], [5.104, 2.772, 8.909], [4.236, 8.468, 11.183], [5.697, 9.625, 5.73], [1.774, 3.389, 8.263], [1.035, 5.707, 11.565], [5.662, 4.224, 6.795], [8.711, 4.249, 12.629], [3.788, 7.325, 8.562], [7.243, 9.058, 10.018], [4.426, 4.52, 23.9], [7.926, 9.772, 23.919], [6.175, 1.856, 22.804], [7.926, 0.74, 22.526], [0.92, 7.622, 18.501], [9.275, 1.323, 12.719], [6.177, 8.478, 24.288], [4.427, 3.267, 22.316], [7.929, 8.522, 22.333], [9.713, 2.166, 20.645], [6.192, 10.507, 14.935], [6.173, 5.667, 24.333], [6.172, 0.421, 24.34], [10.151, 9.505, 15.57], [7.84, 2.384, 18.743], [2.551, 6.978, 17.365], [4.357, 8.615, 20.172], [6.241, 6.088, 19.07], [2.461, 9.833, 20.007], [4.426, 0.74, 22.518], [7.868, 8.831, 20.061], [10.026, 6.048, 18.516], [4.425, 9.774, 23.916], [0.925, 0.741, 22.519], [0.925, 4.521, 23.906], [8.13, 3.666, 20.209], [4.428, 8.519, 22.332], [6.238, 1.037, 19.118], [7.924, 4.52, 23.904], [4.256, 7.456, 18.418], [2.675, 0.424, 24.336], [7.599, 8.107, 15.331], [8.028, 5.239, 18.856], [1.33, 5.339, 17.646], [2.677, 7.11, 22.813], [9.672, 3.228, 24.279], [10.085, 4.582, 19.911], [7.222, 7.787, 18.441], [4.626, 3.679, 20.3], [0.832, 8.521, 20.272], [9.678, 8.48, 24.289], [6.533, 2.075, 15.496], [4.562, 10.049, 18.592], [2.748, 4.371, 19.907], [7.926, 5.995, 22.52], [9.675, 1.858, 22.808], [2.566, 1.866, 20.7], [9.677, 7.111, 22.814], [2.677, 5.668, 24.334], [6.038, 1.058, 17.136], [9.806, 6.529, 14.158], [9.626, 7.288, 20.455], [4.44, 2.224, 18.937], [2.677, 3.228, 24.271], [0.921, 3.268, 22.322], [9.677, 0.423, 24.34], [2.676, 1.857, 22.802], [7.925, 3.268, 22.319], [6.186, 9.908, 20.459], [9.675, 5.668, 24.334], [0.927, 5.993, 22.52], [2.688, 7.48, 20.743], [0.926, 8.518, 22.332], [9.306, 2.857, 14.026], [0.926, 9.775, 23.915], [6.176, 7.11, 22.812], [6.174, 3.226, 24.273], [1.103, 3.332, 20.285], [6.029, 7.372, 20.662], [5.028, 3.558, 15.87], [4.427, 5.993, 22.515], [2.676, 8.48, 24.286], [5.228, 0.362, 12.916], [6.217, 2.241, 20.749], [2.175, 8.459, 16.168], [9.646, 0.988, 18.563], [6.336, 2.21, 13.599], [6.313, 4.754, 20.619], [7.757, 10.214, 18.489], [8.525, 1.562, 15.36], [9.149, 6.256, 16.756], [3.13, 3.819, 17.446], [0.763, 2.624, 14.365], [4.88, 4.775, 18.499], [8.462, 9.989, 14.226], [3.094, 1.569, 16.938], [9.787, 9.817, 20.045], [8.098, 6.18, 15.02], [2.78, 0.808, 18.639], [3.697, 9.113, 12.52], [6.218, 9.307, 16.887], [1.161, 2.352, 18.533], [8.155, 4.13, 15.221], [3.509, 5.651, 16.021], [10.242, 7.26, 12.136]]}, "run_times": ["melt and quench of 2 cells with the learned potential PET-MAD, 64 runs (167 atoms): 3,577 to 6,317 s each on 4 vCPUs (AMD EPYC, Intel Xeon).", "r²SCAN relaxation in VASP, 128 runs (167 atoms): 1,064 to 16,756 s each on 16 vCPUs (AMD EPYC, Intel Xeon).", "HSE06 single point in VASP, 4 runs (167 atoms): 1,799 to 2,546 s each on 16 vCPUs (AMD EPYC)."]}